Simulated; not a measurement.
{"formula": "Ti3MnRu4", "space_group": "P4/mmm", "property": "Bader charges", "method": {"name": "r²SCAN, with Bader's analysis of the density", "program": "our DFT code", "known_error": "In our tests on over 100 crystals, our DFT code's and VASP's mean charges of an element differed by 0.01 e in the median, and by about 0.3 e at most, in perchlorates, where our DFT code's match a calculation with all the electrons."}, "notes": ["Sites are numbered by element in the order of the structure's list, and are given only where an element's atoms differ by 0.05 e or more.", "A Bader charge is not an oxidation state: in a salt it's usually smaller, and in an alloy it also counts how the atoms share the space.", "Our own script averages the atoms' charges, and gives any maximum of the density on a bond between two like atoms of a non-metal or metalloid to those atoms.", "Electrons between the atoms, as in an electride, count as an atom's unless the density has a maximum there.", "The remaining notes are on the crystal's structure and ground state.", "A non-collinear magnetic order, of which none was calculated, may be lower.", "r²SCAN can give a metal moments that are too large, or that the real one lacks, and can choose the wrong order."], "caution": "The crystal's structure or ground state is in some doubt; see the notes after the results.", "values": {"mean_charges_e": {"Ti": 1.45, "Mn": 0.66, "Ru": -1.25}, "charges_of_unlike_sites_e": {"Ru1": -1.38, "Ru2": -1.13}, "mean_basin_volumes_Å3": {"Ti": 9.0, "Mn": 10.9, "Ru": 19.1}}, "structure": {"cell": {"a": 3.063, "c": 12.171}, "sites": [["Ti", "1a", 0, 0, 0], ["Ti", "2g", 0, 0, 0.2544], ["Mn", "1b", 0, 0, 0.5], ["Ru", "2h", 0.5, 0.5, 0.1248], ["Ru", "2h", 0.5, 0.5, 0.3722]], "relaxed_in": "r²SCAN", "starting_structure": "a calculated one from the Alexandria database"}, "ground_state": {"method": "r²SCAN", "program": "our DFT code", "energy_above_hull_meV_per_atom": 10, "magnetic_order": "antiferromagnetic"}, "notes_on_the_results": {"notes": ["The remaining notes are on the crystal's structure and ground state.", "In its magnetic order, a distortion shifts atoms by up to 0.02 Å, which is averaged out in the structure that is given."]}, "run_times": {"this_property": ["Our DFT code, r²SCAN single point with Bader charges (32 atoms, 192 k-points, spin-polarised): 2.5 min on 16 vCPUs (AMD EPYC)."]}}